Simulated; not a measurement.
{"formula": "MgNiGa4", "space_group": "Cmcm", "property": "Bader charges", "method": {"name": "r²SCAN, with Bader's analysis of the density", "program": "our DFT code", "known_error": "In our tests on over 100 crystals, our DFT code's and VASP's mean charges of an element differed by 0.01 e in the median, and by about 0.3 e at most, in perchlorates, where our DFT code's match a calculation with all the electrons."}, "notes": ["Sites are numbered by element in the order of the structure's list, and are given only where an element's atoms differ by 0.05 e or more.", "A Bader charge is not an oxidation state: in a salt it's usually smaller, and in an alloy it also counts how the atoms share the space.", "Our own script averages the atoms' charges, and gives any maximum of the density on a bond between two like atoms of a non-metal or metalloid to those atoms.", "Electrons between the atoms, as in an electride, count as an atom's unless the density has a maximum there."], "structure": {"cell": {"a": 3.861, "b": 14.187, "c": 7.03}, "sites": [["Mg", "4c", 0, 0.3698, 0.25], ["Ni", "4c", 0, 0.7332, 0.25], ["Ga", "4a", 0, 0, 0], ["Ga", "4c", 0, 0.5655, 0.25], ["Ga", "8f", 0, 0.1844, 0.053]], "relaxed_in": "r²SCAN", "starting_structure": "a calculated one from the Alexandria database"}, "values": {"mean_charges_e": {"Mg": 1.6, "Ni": -0.94, "Ga": -0.16}, "charges_of_unlike_sites_e": {"Ga1": -0.31, "Ga2": -0.22, "Ga3": -0.06}, "mean_basin_volumes_Å3": {"Mg": 6.5, "Ni": 16.1, "Ga": 18.4}}, "ground_state": {"method": "r²SCAN", "program": "our DFT code", "energy_above_hull_meV_per_atom": 41, "magnetic_order": "none"}, "run_times": {"this_property": ["Our DFT code, r²SCAN single point with Bader charges (12 atoms, 480 k-points): 17 s on 16 vCPUs (AMD EPYC)."]}}